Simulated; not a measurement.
{"reaction": "PH2(SiMe3) → PH2 + SiMe3", "what": "Loss of SiMe3 from (trimethylsilyl)phosphine as a radical, in the gas", "ligands": {"SiMe3": "trimethylsilyl"}, "about": "Each species is calculated as one uncharged molecule in vacuum, in its lowest form found, whatever its form in a real solid, liquid or vapour. Molecules are chosen to fill series, and some have never been made.", "series": ["Loss of SiMe3 from MH2(SiMe3) as a radical, in the gas", "Loss of X from PH2X as a radical, in the gas", "Loss of SiMe3 from P(SiMe3)Z2 as a radical, in the gas"], "method": {"program": "The DFT code, in Gaussian basis sets, with all electrons and scalar relativity (X2C).", "structures": "Shapes, conformers and spins were searched with the learned potential OrbMol-v2. The lowest few of each spin were then relaxed in PBE0-D3(BJ), which also gave the harmonic vibrations. That used x2c-TZVPPall on C and H, and the energies' basis on other atoms.", "energies": "Single points on those structures, each with a search for lower electronic states, in x2c-TZVPPall (quadruple zeta from K on) with added diffuse functions, and with no counterpoise correction. Open shells are unrestricted, and so is a singlet where that lowers it. Each species has the spin that is lowest in ωB97M-V, which is the main method. ωB97M(2) is a double hybrid.", "CCSD(T)": "On restricted Hartree–Fock orbitals, in x2c-TZVPPall, plus MP2's change on going to x2c-QZVPPall with added diffuse functions. Hf to Hg instead have cc-pwCVTZ-PP and cc-pwCVQZ-PP, with core potentials. The valence is correlated, with any shells just under it, and the rest is frozen. It isn't extrapolated to a complete basis.", "thermal_terms": "An ideal gas at 1 bar, of rigid rotors with PBE0-D3(BJ)'s unscaled harmonic vibrations. The entropy of modes under about 100 cm⁻¹ is damped by Grimme's formula. Only one conformer counts, so entropies and free energies of floppy molecules are rough. All the methods share these terms, and the spin–orbit shift.", "charges_and_bond_orders": "Intrinsic charges and spin populations come from the DFT code's own form of intrinsic atomic orbitals, and bond orders are Wiberg–Mayer indices in similar orbitals.", "spin_orbit_coupling": "Only degenerate radicals' first-order lowering is counted, from their PBE0 orbitals, or for a free atom from the DFT code's built-in PBE atom."}, "check_against_measurements": "On 36 measured main-group bond enthalpies (nearly all to H, halogens or alkyls, and none of them to Ga or In), ωB97M-V is off by a mean of 10 kJ/mol (3.1%), and passes the marks that were set beforehand. Its changes between like molecules are 18% off, and 40 of the 40 clear ones have the right sign. The other methods' mean errors are PBE0-D3(BJ) 4.7% on 39, r²SCAN-D4 5.4% on 39, ωB97M(2) 3.3%, CCSD(T) 3.3% on 38. Cases that the two ωB97M functionals were probably fitted to don't count for those.", "check_of_the_search": "Of 139 random reactions that were searched again, with 2.5 times the effort and other random starts, 0 of 263 species and 2 of 32 saddles came out over 4 kJ/mol lower. The largest fall in a barrier was 41 kJ/mol (13%). The reaction enthalpies moved by a mean of 0.1 kJ/mol (0.04%). That leaves out 1 whose repeat hadn't ended.", "products_less_reactants": {"enthalpy_at_298_K_kJ_per_mol": {"ωB97M-V": 322.6, "PBE0-D3(BJ)": 307.6, "r²SCAN-D4": 296.0, "ωB97M(2)": 319.5, "CCSD(T)": 312.0}, "agreement": "The 5 values agree on its sign. They span 27 kJ/mol, or 8% of ωB97M-V's.", "its_parts_kJ_per_mol": {"ωB97M-V electronic energy": 333.6, "spin–orbit shift": 0.0, "PBE0-D3(BJ) zero-point energy": -14.6, "heating to 298 K": 3.7}, "PBE0-D3(BJ)_entropy_at_298_K_J_per_mol_K": 158, "ωB97M-V_Gibbs_energy_at_1_bar_kJ_per_mol": {"298 K": 275, "500 K": 243, "700 K": 212}, "D3(BJ)_dispersion's_part_of_PBE0's_value_kJ_per_mol": 10.8}, "the_broken_bond_in_PBE0-D3(BJ)": {"ligand": "SiMe3", "distances_Å": {"P–Si": 2.267}, "bond_order": 0.95, "relaxed_force_constant_N_per_m": 181, "ligand's_intrinsic_charge_e": 0.17, "ligand's_Bader_charge_e": 0.61, "electronic_energy_to_part_the_unrelaxed_fragments_kJ_per_mol": 318, "their_relaxation_afterwards_kJ_per_mol": {"the rest": 0, "the ligand": 0}}, "ceilings_on_the_rate": {"method": "A rough ceiling, as no path was searched: the equilibrium constant, times the rate at which the two products would rejoin if every collision of hard spheres 5 Å across did so, and at most kT/h. A barrier to rejoining, a change of spin or the need to line up makes the real rate lower, perhaps by powers of ten. It's the forward rate alone, in the high-pressure limit, so a small molecule at a reactor's pressure can be far slower, and a surface far faster. The rates aren't checked against measurements, and an error of 10 kJ/mol changes one 8-fold at 300 °C. The methods share their entropies, whose error can be tenfold too, and isn't in the spread.", "200 °C": {"log10_of_the_rate_per_s": {"ωB97M-V": -17.4, "PBE0-D3(BJ)": -15.8, "r²SCAN-D4": -14.5, "ωB97M(2)": -17.1, "CCSD(T)": -16.3}, "spread_across_methods_in_powers_of_ten": 2.9, "in_ωB97M-V": {"set_by": "the products' parting", "ΔH_kJ_per_mol": 321, "log10_of_the_prefactor_of_exp(−ΔH/RT)_per_s": 18.0}}, "300 °C": {"log10_of_the_rate_per_s": {"ωB97M-V": -11.3, "PBE0-D3(BJ)": -9.9, "r²SCAN-D4": -8.9, "ωB97M(2)": -11.0, "CCSD(T)": -10.3}, "spread_across_methods_in_powers_of_ten": 2.4, "in_ωB97M-V": {"set_by": "the products' parting", "ΔH_kJ_per_mol": 320, "log10_of_the_prefactor_of_exp(−ΔH/RT)_per_s": 17.9}}, "400 °C": {"log10_of_the_rate_per_s": {"ωB97M-V": -7.0, "PBE0-D3(BJ)": -5.8, "r²SCAN-D4": -4.9, "ωB97M(2)": -6.7, "CCSD(T)": -6.1}, "spread_across_methods_in_powers_of_ten": 2.1, "in_ωB97M-V": {"set_by": "the products' parting", "ΔH_kJ_per_mol": 319, "log10_of_the_prefactor_of_exp(−ΔH/RT)_per_s": 17.8}}}, "species": [{"species": "PH2(SiMe3)", "name": "(trimethylsilyl)phosphine", "formula": "C3H11PSi", "spin": "singlet", "starts_relaxed": {"by the learned potential": 24, "by DFT, until clearly higher": 1}, "in_PBE0-D3(BJ)": {"bonds_to_the_centre": [{"ligand": "H", "count": 2, "distances_Å": {"P–H": 1.421}, "bond_order": 0.98, "relaxed_force_constant_N_per_m": 329, "ligand's_intrinsic_charge_e": 0.0}, {"ligand": "SiMe3", "count": 1, "distances_Å": {"P–Si": 2.267}, "bond_order": 0.95, "relaxed_force_constant_N_per_m": 181, "ligand's_intrinsic_charge_e": 0.17}], "angles_degrees": {"H–P–H": [93], "H–P–Si": [94]}, "centre's_charge_e": {"intrinsic": -0.18, "Bader": 0.39}, "dipole_moment_D": 1.53, "highest_filled_level_eV": -7.05, "orbital_gap_eV": 6.7, "zero_point_energy_kJ_per_mol": 337.4, "entropy_at_298_K_J_per_mol_K": 391, "strongest_harmonic_infrared_bands_[cm⁻¹,km/mol]": [[864, 285], [1271, 74], [2391, 33], [2400, 43], [3126, 25]], "atoms_Å": "P 0.000 0.000 0.000; H -0.785 1.080 -0.486; H -0.427 0.185 1.343; C 2.548 1.574 -1.472; Si 1.871 1.256 0.246; C 3.088 0.242 1.247; C 1.526 2.880 1.112; H 3.478 2.147 -1.416; H 1.840 2.144 -2.077; H 2.759 0.638 -1.992; H 4.030 0.784 1.367; H 3.306 -0.709 0.756; H 2.697 0.025 2.243; H 0.806 3.479 0.550; H 1.117 2.713 2.110; H 2.445 3.464 1.216"}}, {"species": "PH2", "name": "phosphorus dihydride", "formula": "H2P", "spin": "doublet", "⟨S²⟩_in_ωB97M-V": 0.753, "starts_relaxed": {"by the learned potential": 8, "by DFT, until clearly higher": 3}, "in_PBE0-D3(BJ)": {"bonds_to_the_centre": [{"ligand": "H", "count": 2, "distances_Å": {"P–H": 1.423}, "bond_order": 1.0, "relaxed_force_constant_N_per_m": 329, "ligand's_intrinsic_charge_e": 0.01}], "angles_degrees": {"H–P–H": [91]}, "centre's_charge_e": {"intrinsic": -0.02, "Bader": 1.03}, "centre's_intrinsic_spin_population": 1.05, "dipole_moment_D": 0.58, "highest_filled_level_eV": -7.24, "orbital_gap_eV": 4.13, "zero_point_energy_kJ_per_mol": 35.3, "entropy_at_298_K_J_per_mol_K": 213, "strongest_harmonic_infrared_bands_[cm⁻¹,km/mol]": [[1116, 17], [2388, 48], [2398, 57]], "atoms_Å": "P 0.000 0.000 0.000; H -0.328 -0.285 1.355; H 1.155 -0.830 0.067"}}, {"species": "SiMe3", "name": "trimethylsilyl radical", "formula": "C3H9Si", "smiles": "C[Si](C)C", "spin": "doublet", "⟨S²⟩_in_ωB97M-V": 0.751}], "run_times": ["search over shapes, conformers and spins, with the learned potential OrbMol-v2, 3 runs (3 to 16 atoms): 6 to 26 s each on 4 vCPUs (AMD EPYC).", "PBE0-D3(BJ) relaxations and vibrations, in the DFT code (16 atoms): 67 s on 8 vCPUs (AMD EPYC).", "single points in four functionals, with PBE0's charges and bond orders, in the DFT code (16 atoms): 65 s on 8 vCPUs (AMD EPYC).", "PBE0-D3(BJ) relaxations and vibrations, in the DFT code, 2 runs (3 to 13 atoms): 12 to 36 s each on 4 vCPUs (AMD EPYC).", "single points in four functionals, with PBE0's charges and bond orders, in the DFT code, 2 runs (3 to 13 atoms): 11 to 38 s each on 4 vCPUs (AMD EPYC).", "CCSD(T) in a triple-zeta basis, and MP2 in a quadruple-zeta one, in the DFT code, 2 runs (13 to 16 atoms): 49 to 69 s each on 16 vCPUs (AMD EPYC, Intel Xeon).", "CCSD(T) in a triple-zeta basis, and MP2 in a quadruple-zeta one, in the DFT code (3 atoms): 4 s on 4 vCPUs (AMD EPYC).", "PBE0-D3(BJ) single points of the two unrelaxed fragments, in the DFT code (3 atoms): 9 s on 4 vCPUs (AMD EPYC)."]}